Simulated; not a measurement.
{"formula": "VP2O7", "space_group": "P-1", "property": "magnetic ground state among collinear orders", "method": {"name": "r²SCAN+U (U = 1 eV on V)", "program": "dft", "known_error": "On oxides and halides with a U in our tests, it told rightly whether a magnet has a net moment or is an antiferromagnet in 158 of 184, missed measured ordered moments by 0.3 μB on average, and gave an order to 10 of 11 that really have none. Its competing phases and elements may have used any of our builds. Put on one zero, their energies agreed within 0.13 meV per atom in nine of ten, but about one magnetic run in fifty ended in another state."}, "notes": ["The moments are spins alone, and a site's is that within a sphere whose radius is about 0.4 of its atom's shortest bond.", "A label such as O7 counts that element's sites, in the structure's order.", "A U can give moments to a compound with one d electron that really has none, as it does the metal SrVO₃, and VO₂, whose ions really pair."], "caution": "Some of these results are doubtful; see the notes after them.", "values": {"magnetic_order": "ferromagnetic", "kind_of_order_is_decided_in_this_method": true, "net_moment_μB_per_formula_unit": 1.0, "magnetisation_T": 0.085, "site_moments_μB": {"V": 0.81, "O7": -0.03}, "list_of_orders": [{"order": "parallel spins", "energy_meV_per_magnetic_atom": 0}, {"order": "spins opposed in none of the V–V pairs at 4.87 Å, none at 4.93 Å, none at 5.11 Å and all at 5.32 Å", "energy_meV_per_magnetic_atom": 0.5}, {"order": "spins opposed in none of the V–V pairs at 4.87 Å, none at 4.93 Å, all at 5.11 Å and none at 5.32 Å", "energy_meV_per_magnetic_atom": 0.7}, {"order": "spins opposed in none of the V–V pairs at 4.87 Å, none at 4.93 Å, all at 5.11 Å and all at 5.32 Å", "energy_meV_per_magnetic_atom": 0.9}, {"order": "spins opposed in all of the V–V pairs at 4.87 Å, none at 4.93 Å, none at 5.11 Å and none at 5.32 Å", "energy_meV_per_magnetic_atom": 2.4}]}, "structure": {"cell": {"a": 6.095, "b": 6.15, "c": 7.891, "alpha": 103.02, "beta": 95.69, "gamma": 104.07}, "sites": [["V", "2i", 0.1956, 0.3652, 0.2231], ["P", "2i", 0.0371, 0.8161, 0.1907], ["P", "2i", 0.2525, 0.5134, 0.6662], ["O", "2i", 0.1277, 0.2564, 0.6718], ["O", "2i", 0.1227, 0.6736, 0.7611], ["O", "2i", 0.1228, 0.2159, 0.979], ["O", "2i", 0.1637, 0.0675, 0.2742], ["O", "2i", 0.1959, 0.6605, 0.1721], ["O", "2i", 0.2588, 0.5186, 0.4781], ["O", "2i", 0.4936, 0.5764, 0.773]], "relaxed_in": "r²SCAN+U (U = 1 eV on V)", "starting_structure": "a calculated one from the Open Quantum Materials Database"}, "ground_state": {"method": "r²SCAN+U", "program": "dft", "energy_above_hull_meV_per_atom": 0}, "notes_on_the_results": {"notes": ["By their coarse meshes of k-points, the list's energies can be several meV off.", "This is the lowest state found from 18 collinear starts. The list's distances and energies, per V, are from rougher runs with fewer k-points, on the structure relaxed from parallel spins. With the full k-points, and relaxed only where that promised a gain, the best other state lies 0.5 meV per V higher. The list leaves out further states, from +1.5 up.", "The electrons with a U may settle in several states, and this is the lowest that a search found in this cell."]}}